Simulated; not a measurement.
{"formula": "MgZn3Se4", "space_group": "P-43m", "property": "a dopant's or impurity's charge states, levels and formation energy", "of": {"defect": "Ge on Se's site"}, "series": ["Guests on Se's site in MgZn3Se4 (P-43m)", "Ge on Se's site in different crystals"], "results": {"r²SCAN": {"method": {"name": "r²SCAN supercell at one k-point, searched from several starting structures in PBEsol, with more supplied afterwards, corrected for its size, and set against HSE06's band edges, with the energies of the states that are stable or nearly so from a larger supercell of 96 atoms", "program": "VASP 6.6.1 for the supercells and the alignment of the band edges, and our DFT code for the host's permittivities, gap in HSE06 and competing phases, with our own scripts for the search, the relaxations and the size correction", "known_error": "As it's run here, against 16 measured levels of s and p elements on a site (12 in Si or Ge), this method was 0.09 eV off on average, or 7% of the gap (34% at worst), where guessing mid-gap is 31% off. That passed our mark. It gave no value for 2 more. The tests of the method as it's run here weren't blind: the calculation, and our rules for which values count, were refined after results on those cases had been seen, though nothing was fitted to them. Formation energies were checked only for 8 interstitial 3d metals in Si, and were 0.43 eV (16%) from measured ones on average, and mostly too low.", "formation_energies": "They are VASP's, all shifted by under 0.01 eV, which is our DFT code's difference from it on single points at a charge of 0, each with its own elements. That is because VASP's PAW files here are lighter."}, "values": {"host_band_gap_in_HSE06_eV": 2.64, "stable_charges": [4, 1, 0, -1, -2], "further_charges_may_be_stable": true, "transition_levels": [{"charges": "+4/+1", "above_valence_band_eV": 0.72, "below_conduction_band_eV": 1.91}, {"charges": "+1/0", "above_valence_band_eV": 0.76, "below_conduction_band_eV": 1.88}, {"charges": "0/-1", "above_valence_band_eV": 1.49, "below_conduction_band_eV": 1.15}, {"charges": "-1/-2", "above_valence_band_eV": 2.58, "below_conduction_band_eV": 0.06}], "formation_energy_with_fermi_level_at_valence_band_top_eV": {"+3": 0.59, "+2": 1.03, "+1": 1.67, "0": 2.42, "-1": 3.92, "-2": 6.5}, "formation_energy_with_fermi_level_in_mid_gap_eV": 2.42, "growth_for_these_energies": {"favours_the_defect": "most", "chemical_potentials_from_elements_at_0_K_eV": {"Ge": 0.0, "Se": -1.7}, "in_equilibrium_with": ["the phases into which the crystal would decompose, in its place", "elemental Ge", "elemental Zn", "solid ZnSe from the Materials Project"]}, "unpaired_electrons": {"+4": 0, "+1": 1, "0": null, "-1": 1, "-2": 0}}, "bader_charges": {"method": "Bader's partition of r²SCAN's density in our DFT code, on VASP's structures and spins, in units of e. They are usually much smaller than formal charges.", "by_the_cell's_charge": {"+1": {"guest": -0.18, "atom_that_it_replaces": -1.04, "nearest_neighbours": [{"element": "Zn", "count": 3, "mean_charge": 0.68, "in_the_perfect_crystal": 0.84}, {"element": "Se", "count": 1, "mean_charge": -0.95, "in_the_perfect_crystal": -1.04}]}, "0": {"guest": -0.59, "atom_that_it_replaces": -1.04, "nearest_neighbours": [{"element": "Mg", "count": 1, "mean_charge": 1.61, "in_the_perfect_crystal": 1.64}, {"element": "Zn", "count": 3, "mean_charge": 0.67, "in_the_perfect_crystal": 0.84}]}, "−1": {"guest": -0.75, "atom_that_it_replaces": -1.04, "nearest_neighbours": [{"element": "Mg", "count": 1, "mean_charge": 1.6, "in_the_perfect_crystal": 1.64}, {"element": "Zn", "count": 3, "mean_charge": 0.61, "in_the_perfect_crystal": 0.84}]}, "−2": {"guest": -0.98, "atom_that_it_replaces": -1.04, "nearest_neighbours": [{"element": "Mg", "count": 1, "mean_charge": 1.59, "in_the_perfect_crystal": 1.64}, {"element": "Zn", "count": 3, "mean_charge": 0.54, "in_the_perfect_crystal": 0.84}]}}}, "second_code": {"method": "Our DFT code repeated the stable states in r²SCAN as single points on VASP's structures and spins, with its own PAW files and its own energies of the elements. It then searched each for a lower electronic state, with the spin free and the atoms held. The structures, the band edges, any change in a larger supercell and any hydrogen-like estimate are taken from the first calculation, so those aren't checked.", "levels_above_valence_band": {"(+4/+1)": {"VASP_eV": 0.72, "dft_eV": 0.74, "difference_as_percent_of_the_gap": 0.6}, "(+1/0)": {"VASP_eV": 0.76, "dft_eV": 0.77, "difference_as_percent_of_the_gap": 0.6}, "(0/−1)": {"VASP_eV": 1.49, "dft_eV": 1.49, "difference_as_percent_of_the_gap": 0.0}, "(−1/−2)": {"VASP_eV": 2.58, "dft_eV": 2.58, "difference_as_percent_of_the_gap": 0.0}}, "formation_energy_from_the_elements_in_mid_gap": {"VASP_eV": 4.13, "dft_eV": 4.13, "difference_as_percent": 0.0}, "search_by_charge": {"+4": "It found no state more than 0.05 eV lower.", "+1": "It found no state more than 0.05 eV lower.", "0": "It found no state more than 0.05 eV lower.", "−1": "It found no state more than 0.05 eV lower.", "−2": "It found no state more than 0.05 eV lower."}}, "g0w0": {"method": "Our DFT code ran G₀W₀ from r²SCAN, without spin–orbit coupling, on the host's own cell, with a k-mesh of 3×3×3, and on the defect's closed shells, with the supercell's 48 sites and one k-point. A closed shell's quasiparticle gives the level with the atoms held, and our own code corrects that for the cell's size, taking its charge as a point. VASP's energy of the relaxation that follows is added where an electron leaves, and subtracted where one arrives. A level that takes several electrons at once is the mean of its steps. These levels weren't converged in the cell's size or checked against measurements, and a d or f level can depend strongly on the functional from which G₀W₀ starts.", "host's_gap_eV": 3.07, "levels": {"(+4/+1)": {"r²SCAN's_level_as_percent_of_HSE06's_gap": 27, "G₀W₀'s_level_above_its_valence_band_eV": 0.94, "as_percent_of_its_gap": 31, "steps": [{"from_charge": 4, "to_charge": 3, "G₀W₀'s_level_with_the_atoms_held_eV": 1.42, "r²SCAN's_relaxation_energy_eV": 0.92, "change_in_a_larger_supercell_eV": 0.78}, {"from_charge": 2, "to_charge": 3, "G₀W₀'s_level_with_the_atoms_held_eV": -0.06, "r²SCAN's_relaxation_energy_eV": 0.98, "change_in_a_larger_supercell_eV": -0.37}, {"from_charge": 2, "to_charge": 1, "G₀W₀'s_level_with_the_atoms_held_eV": 1.86, "r²SCAN's_relaxation_energy_eV": 0.85, "change_in_a_larger_supercell_eV": -0.04}]}, "(−1/−2)": {"r²SCAN's_level_as_percent_of_HSE06's_gap": 98, "G₀W₀'s_level_above_its_valence_band_eV": 2.89, "as_percent_of_its_gap": 94, "steps": [{"from_charge": -2, "to_charge": -1, "G₀W₀'s_level_with_the_atoms_held_eV": 2.42, "r²SCAN's_relaxation_energy_eV": 0.46, "change_in_a_larger_supercell_eV": 0.02}]}}}}, "HSE06": {"method": {"name": "HSE06 supercell at one k-point, with the atoms relaxed from where r²SCAN left them after a search in PBEsol, and from the structures that were supplied afterwards, and corrected for its size, with r²SCAN's changes of energy in a larger supercell of 96 atoms", "program": "Our DFT code, after the semilocal runs in VASP 6.6.1, with our own scripts for the search, the relaxations and the size correction", "known_error": "As it's run here, against 18 measured levels of s and p elements on a site (13 in Si or Ge), this method was 0.08 eV off on average, or 9% of the gap (36% at worst), and mostly too high, where guessing mid-gap is 32% off. That passed our mark. The tests of the method as it's run here weren't blind: the calculation, and our rules for which values count, were refined after results on those cases had been seen, though nothing was fitted to them."}, "values": {"host_band_gap_eV": 2.64, "stable_charges": [4, 1, 0, -1, -2], "further_charges_may_be_stable": true, "transition_levels": [{"charges": "+4/+1", "above_valence_band_eV": 0.85, "below_conduction_band_eV": 1.79}, {"charges": "+1/0", "above_valence_band_eV": 0.87, "below_conduction_band_eV": 1.77}, {"charges": "0/-1", "above_valence_band_eV": 1.54, "below_conduction_band_eV": 1.09}, {"charges": "-1/-2", "above_valence_band_eV": 2.61, "below_conduction_band_eV": 0.03}]}}, "DD-RSH-CAM": {"method": {"name": "DD-RSH-CAM supercell at one k-point, with the atoms relaxed from where r²SCAN left them after a search in PBEsol, and corrected for its size, with r²SCAN's changes of energy in a larger supercell of 96 atoms", "program": "Our DFT code, after the semilocal runs in VASP 6.6.1, with our own scripts for the search, the relaxations and the size correction", "known_error": "As it's run here, against 16 measured levels of s and p elements on a site (13 in Si or Ge), this method was 0.10 eV off on average, or 10% of the gap (42% at worst), and mostly too high, where guessing mid-gap is 31% off. That passed our mark. It gave no value for 2 more. The tests of the method as it's run here weren't blind: the calculation, and our rules for which values count, were refined after results on those cases had been seen, though nothing was fitted to them."}, "values": {"stable_charges": null, "transition_levels": null}}}, "formation_energy_from_the_elements_in_mid_gap": {"about": "The guest comes from its element at 0 K, and any atom that it replaces returns to its own, so no compound limits their chemical potentials. The Fermi level is in the middle of HSE06's gap, and each method has its own lowest charge there. The elements have r²SCAN's structures and magnetic orders in each method, but for weak moments and moves worth under 0.05 eV, and any change that r²SCAN found in a larger supercell is added in each. Unless it's noted otherwise, the r²SCAN and rev-vdW-DF2 values are VASP's, shifted by our DFT code's difference from it on single points in r²SCAN. The HSE06 value comes from the same code and supercells as its levels, with no dispersion forces. The rev-vdW-DF2 value comes from single points in VASP on r²SCAN's structures and spins, at each charge within 0.5 eV of the lowest in r²SCAN. HSE06's and rev-vdW-DF2's formation energies haven't been checked against measurements.", "r²SCAN": {"program": "VASP, shifted towards our DFT code", "charge": 0, "energy_eV": 4.13}, "HSE06": {"program": "our DFT code", "charge": 0, "energy_eV": 4.29, "by_charge_with_fermi_level_at_valence_band_top_eV": {"+4": 0.87, "+1": 3.43, "0": 4.29, "−1": 5.84, "−2": 8.44}}, "rev-vdW-DF2": {"program": "VASP, shifted towards our DFT code", "charge": 0, "energy_eV": 3.78}, "agreement": {"on_the_sign": "they agree", "spread_as_percent_of_the_mean_size": 13}}, "explaining_quantities": {"about": "These are for the first supercell, and the charges that came out stable, except those whose energy is only an estimate. Each functional relaxes from the last one's structure, and stops once it's predicted to gain under 8 meV more (16 in r²SCAN, after its first step), so distances may be a few hundredths of an Å off its own minimum, or still the last one's. One k-point can split bonds that should be equal, by as much as 6% for a soft centre in a narrow gap, and so a splitting of that size doesn't show a real distortion. A guest's move off its site may be false too. Orbitals are Kohn–Sham ones at the supercell's one k-point, which misses the band edges, and count from that functional's own valence-band top with no correction for the cell's charge, so they aren't transition levels. The nearest atoms needn't all be bonded.", "host_band_edges_on_r²SCAN's_structure_with_the_mean_potentials_aligned": {"r²SCAN": {"valence_band_top_eV": 0.0, "conduction_band_bottom_eV": 2.12}, "HSE06": {"valence_band_top_eV": -0.35, "conduction_band_bottom_eV": 2.29}}, "host_static_permittivity_in_r²SCAN_principal_values": [8.8, 8.8, 8.8], "r²SCAN": {"moments_and_shares": "within VASP's atomic spheres", "nearest_atoms_of_the_replaced_atom_Å": {"Zn": [2.46, 2.46, 2.47]}, "by_charge": {"+1": {"no_atom_moved_in_this_functional": true, "nearest_atoms_Å": {"Zn": [2.39, 2.53, 2.59], "Se": [2.77]}, "guest_off_its_site_Å": 0.7, "largest_move_of_a_host_atom_Å": 0.71, "the_cell's_moment_μB": 1, "moment_on_the_guest_μB": 0.26, "highest_filled_orbital": {"eV": 0.16, "percent_on_the_guest": 32}, "lowest_empty_orbital": {"eV": 1.0, "percent_on_the_guest": 37}}, "0": {"is_settled": false, "no_atom_moved_in_this_functional": true, "nearest_atoms_Å": {"Zn": [2.4, 2.46, 2.53], "Mg": [2.72]}, "guest_off_its_site_Å": 0.14, "largest_move_of_a_host_atom_Å": 0.16, "the_cell's_moment_μB": 2, "moment_on_the_guest_μB": 0.54, "highest_filled_orbital": {"eV": 0.46, "percent_on_the_guest": 32}, "lowest_empty_orbital": {"eV": 1.17, "percent_on_the_guest": 35}}, "-1": {"no_atom_moved_in_this_functional": true, "nearest_atoms_Å": {"Zn": [2.37, 2.37, 2.37], "Mg": [2.65]}, "guest_off_its_site_Å": 0.15, "largest_move_of_a_host_atom_Å": 0.17, "the_cell's_moment_μB": 1, "moment_on_the_guest_μB": 0.28, "highest_filled_orbital": {"eV": 0.81, "percent_on_the_guest": 32}, "lowest_empty_orbital": {"eV": 2.0, "percent_on_the_guest": 46}}, "-2": {"nearest_atoms_Å": {"Zn": [2.32, 2.32, 2.32], "Mg": [2.47]}, "guest_off_its_site_Å": 0.1, "largest_move_of_a_host_atom_Å": 0.19, "the_cell's_moment_μB": 0, "highest_filled_orbital": {"eV": 1.53, "percent_on_the_guest": 44}, "lowest_empty_orbital": {"eV": 3.74, "percent_on_the_guest": 1}}}}, "HSE06": {"moments_and_shares": "Hirshfeld's and Voronoi's, in our DFT code", "nearest_atoms_of_the_replaced_atom_Å": {"Zn": [2.46, 2.46, 2.47]}, "by_charge": {"+1": {"nearest_atoms_Å": {"Zn": [2.41, 2.56, 2.63], "Se": [2.73]}, "guest_off_its_site_Å": 0.73, "largest_move_of_a_host_atom_Å": 0.72, "the_cell's_moment_μB": 1, "moment_on_the_guest_μB": 0.46, "highest_filled_orbital": {"eV": 0.32, "percent_on_the_guest": 36}, "lowest_empty_orbital": {"eV": 1.66, "percent_on_the_guest": 39}}, "0": {"nearest_atoms_Å": {"Zn": [2.42, 2.48, 2.57], "Mg": [2.73]}, "guest_off_its_site_Å": 0.14, "largest_move_of_a_host_atom_Å": 0.16, "the_cell's_moment_μB": 2, "moment_on_the_guest_μB": 0.97, "highest_filled_orbital": {"eV": 0.63, "percent_on_the_guest": 34}, "lowest_empty_orbital": {"eV": 1.83, "percent_on_the_guest": 37}}, "-1": {"nearest_atoms_Å": {"Zn": [2.37, 2.38, 2.38], "Mg": [2.65]}, "guest_off_its_site_Å": 0.15, "largest_move_of_a_host_atom_Å": 0.15, "the_cell's_moment_μB": 1, "highest_filled_orbital": {"eV": 0.92, "percent_on_the_guest": 32}, "lowest_empty_orbital": {"percent_on_the_guest": 40}}, "-2": {"nearest_atoms_Å": {"Zn": [2.34, 2.34, 2.34], "Mg": [2.47]}, "guest_off_its_site_Å": 0.1, "largest_move_of_a_host_atom_Å": 0.18, "the_cell's_moment_μB": 0, "highest_filled_orbital": {"eV": 1.65, "percent_on_the_guest": 39}, "lowest_empty_orbital": {"eV": 4.32, "percent_on_the_guest": 1}}}}}, "structure": {"host": {"relaxed_in": "r²SCAN", "relaxed_by": "our DFT code", "cell": {"a": 5.738}, "sites": [["Mg", "1a", 0, 0, 0], ["Zn", "3c", 0, 0.5, 0.5], ["Se", "4e", 0.2562, 0.2562, 0.2562]], "starting_structure": "an ordered model of a disordered alloy, made by putting other elements into a structure from the Materials Project or the Crystallography Open Database and relaxing it with the learned potential PET-OMat"}, "defect_in_r²SCAN": {"supercell_vectors_Å": [[-5.738, -5.738, 5.738], [-5.738, 5.738, 5.738], [-5.738, 0.0, -11.475]], "the_16_nearest_atoms_from_the_guest_by_charge_Å": {"+4": [["Se", -0.53, 0.38, -2.46], ["Se", -0.51, -2.46, 0.4], ["Zn", -2.01, -1.1, 2.0], ["Zn", -1.99, 2.01, -1.11], ["Se", -3.12, 0.35, 0.34], ["Zn", 0.6, 2.17, 2.21], ["Mg", -0.17, -2.29, -2.3], ["Se", -0.57, 3.3, 0.45], ["Se", -0.59, 0.42, 3.32], ["Se", 2.39, -2.42, -2.4], ["Zn", 1.0, 1.86, -3.9], ["Zn", 1.12, -3.89, 1.87], ["Zn", -2.04, -4.05, -1.02], ["Se", 2.36, 3.21, -2.39], ["Zn", -2.07, -1.03, -4.06], ["Se", 2.45, -2.47, 3.32]], "+1": [["Zn", -2.22, 0.6, 0.68], ["Zn", 1.41, 0.94, -1.87], ["Zn", 1.44, -1.93, 0.95], ["Se", -0.03, 1.97, 1.95], ["Mg", -1.85, -1.93, -1.89], ["Se", 2.82, -0.48, 2.33], ["Se", 2.85, 2.38, -0.53], ["Se", -0.2, 2.21, -3.3], ["Se", -0.09, -3.39, 2.25], ["Zn", 1.34, 3.75, 0.83], ["Zn", 1.36, 0.87, 3.75], ["Se", -3.31, 2.39, -0.49], ["Se", -3.33, -0.54, 2.45], ["Se", 2.68, -0.52, -3.38], ["Se", 2.67, -3.41, -0.56], ["Mg", -1.53, -1.87, 3.67]], "0, not settled": [["Zn", -1.65, 1.19, 1.27], ["Zn", 1.46, 1.21, -1.57], ["Zn", 1.47, -1.61, 1.29], ["Mg", -1.6, -1.56, -1.55], ["Se", -0.08, 2.66, 2.68], ["Se", 2.77, -0.08, 2.71], ["Se", 2.78, 2.71, -0.1], ["Se", -0.05, 2.64, -2.97], ["Se", -0.03, -3.01, 2.68], ["Se", -3.05, 2.71, -0.07], ["Se", -3.08, -0.12, 2.76], ["Se", 2.8, -3.08, -0.13], ["Se", 2.81, -0.12, -3.08], ["Se", -0.09, -3.01, -2.99], ["Se", -3.02, -0.08, -3.02], ["Se", -3.01, -3.04, -0.06]], "-1": [["Zn", -1.58, 1.26, 1.22], ["Zn", 1.26, -1.58, 1.24], ["Zn", 1.21, 1.22, -1.63], ["Mg", -1.51, -1.48, -1.59], ["Se", 2.72, -0.08, 2.69], ["Se", 2.7, 2.71, -0.16], ["Se", -0.12, 2.74, 2.69], ["Se", -3.05, -0.06, 2.72], ["Se", -0.06, -3.06, 2.74], ["Se", 2.76, -3.05, -0.1], ["Se", -3.05, 2.77, -0.12], ["Se", 2.75, -0.06, -3.09], ["Se", -0.08, 2.77, -3.11], ["Se", -2.98, -2.98, -0.13], ["Se", -0.07, -2.99, -3.04], ["Se", -3.02, -0.05, -3.07]], "-2": [["Zn", -1.29, 1.37, 1.36], ["Zn", 1.37, 1.36, -1.29], ["Zn", 1.34, -1.33, 1.36], ["Mg", -1.41, -1.44, -1.42], ["Se", -2.89, 0.08, 2.86], ["Se", 2.87, 0.07, -2.89], ["Se", 2.89, 0.05, 2.9], ["Se", -2.91, 2.88, 0.08], ["Se", 2.87, -2.93, 0.09], ["Se", 0.09, 2.89, -2.91], ["Se", 2.91, 2.91, 0.06], ["Se", 0.08, -2.94, 2.88], ["Se", 0.05, 2.91, 2.91], ["Se", -2.91, 0.04, -2.92], ["Se", -2.9, -2.93, 0.04], ["Se", 0.04, -2.94, -2.91]]}}}, "notes": {"on all the methods": ["Charges from +4 to −2 were calculated, in a supercell of 48 atoms whose images lie 9.9 Å apart. There, at one mean-value k-point, away from Γ, VASP relaxed 116 defect structures with PBEsol, and then, with r²SCAN, the best at each charge that the defect held. A relaxation stops, often at its first step in the second functional, once it is predicted to gain under 4 meV more in the first or 8 meV in the second (16 after its first step), and that gain is counted. One that runs out of steps may have up to 50 meV left. The size correction (after Kumagai and Oba) uses a static permittivity of 8.8. Of the structures in PBEsol, 60 began from random distortions, at charges of +4, +3, +2, +1, 0, −1 and −2, and two of these came to no usable end. Where PBEsol left other forms near the best there, the lowest few were relaxed in r²SCAN too. Last, 13 in PBEsol began from the best structure of a nearby charge. That stage, with its finds carried to nearby charges, lowered the first supercell's own state by 0.23 eV at +4 and 0.47 eV at +3. Since the first supercell's size can decide between close structures, six more of them, at charges of +4, +2 and +1, were relaxed in r²SCAN in a larger one too. No clearly lower state came of that. After all that, one more structure was supplied, since earlier runs suggested a lower state or a further stable charge. At +4 there was one that this study's own search had found and set aside, since atoms that it pushes outwards end in the far half of the first supercell. That one was relaxed in r²SCAN in the first supercell and, if it was sound there, in the larger one, which decides. At +4 it gave no clearly lower state that is counted in r²SCAN. A form that had been set aside was also relaxed in PBEsol at any nearby charges that the defect held, and was supplied there only if it then seemed likely to win.", "Every value leaves out spin–orbit coupling, which in r²SCAN narrows the host's gap by 0.12 eV (6%).", "The host was relaxed with its symmetry kept. On a coarser k-mesh that both codes took, VASP's gap with the supercell's PAW files differs from our DFT code's in HSE06 by −0.017 eV (−0.7%), and in DD-RSH-CAM by −0.040 eV (−1.2%).", "DD-RSH-CAM's share of exact exchange comes from the electronic permittivity in r²SCAN, and wasn't made self-consistent. Fitted to the screening in the random-phase approximation on r²SCAN's bands, its inverse range is 1.21 Å⁻¹.", "The search can still miss a lower structure. In 91 settled defects of a random sample, twelve further random starting structures at each charge that they held lowered the least energy at some Fermi level by over 0.1 eV in 11, in r²SCAN's first supercell. The median of those falls was 0.4 eV (17% of the gap), and the largest 1.9 eV. Counting unstable charges too, 27 of 424 states fell by over 0.1 eV. This record's values include no such further random structures.", "At a charge of +4 and +3, the stage with random starts replaced the search's earlier state, for a gain of under 0.5 eV. That earlier state may not have gone on to any larger supercell or hybrid, where it could be the lower. ", "To scale any error here, 0.1 eV is 3.8% of this crystal's gap in HSE06. The tests and other runs of ours that the methods' notes cite mostly used earlier builds of the programs."], "on r²SCAN": ["Aligned by the mean electrostatic potential, HSE06's valence-band top lies 0.35 eV below r²SCAN's, and its conduction-band bottom 0.17 eV above r²SCAN's, whose gap is 2.12 eV with the supercell's settings. Unless it is said below, a deep level stays put while those edges move, so its depth changes by that edge's shift.", "With r²SCAN, VASP also relaxed the states that are stable or nearly so in a larger supercell, of 96 atoms whose images lie 14.1 Å apart, and corrected them likewise. That changed their energies by −0.36 eV at +4, +0.43 eV at +3, +0.06 eV at +2, +0.02 eV at +1, −0.03 eV at 0, +0.01 eV at −1 and +0.03 eV at −2. The results include those changes, while the structures and the relaxation that follows a capture are the first cell's. Any other charge takes the change of the nearest one that was repeated. Counting from the valence-band top, the first cell alone gave (+4/+3) at 0.31 eV; (+3/+1) at 0.74 eV; (+1/0) at 0.81 eV; (0/−1) at 1.45 eV; (−1/−2) at 2.56 eV. A still larger cell might move (+4/+1) by up to as much again, either way.", "The level (+4/+1) takes more than one electron at once (negative U), and there the charge +3 lies 0.37 eV higher and +2 lies 0.09 eV higher.", "These energies put the crystal 14 meV per atom above its competing phases of other formulas, which is within the functional's error, so it is taken as level with them, which narrows the chemical potentials' range or fixes them.", "Of that relaxation, 0.10 eV is the correction for the cell's size, mostly for the ions' polarisation beyond it. The motion and its forces are only those within the cell. By the forces that set off that motion, the phonons' mean energy is 23 meV, and so the Huang–Rhys factor is 17. That makes the band 0.22 eV wide at half its height in the cold, and 0.34 eV at 300 K. The two states' parabolas cross 0.81 eV up, which is the classical barrier to capture without light. Any error in HSE06's gap passes into these energies. Stiff modes rule the phonons' mean energy, so the Huang–Rhys factor is a lower bound. In our tests of an earlier version of this method in GaN, emission peaks were 0.15 to 0.9 eV too low, or 4 to 26% of its gap.", "The spin isn't settled, since in the first supercell, with no unpaired electrons the charge of 0 lies only about 0.11 eV higher than with two. That near the conduction-band bottom, and at so high a charge, (−1/−2) may not lie in the gap at all, given the error of the correction for the cell's size.", "With the Fermi level less than 0.13 eV above the valence-band top its energy is below zero, so it would form until it had pushed the Fermi level back.", "The size correction reaches 1.9 eV in the first supercell, so the energy at a charge of +4 is less sure. The level (−1/−2) lies inside r²SCAN's own conduction band, and would leave the gap if it moved with that edge to HSE06's. HSE06 often makes so wide a gap too narrow, by a few tenths of an eV or, in the widest, by over 2 eV, so levels may lie further from one edge or both than is given, and one just inside the true gap may be missed. The edges' error also passes into the formation energies of charged states, and of those with a shallow or localised carrier.", "The chemical potentials rest on energies at 0 K in r²SCAN, by our DFT code, of the elements, the host and any competing phases, each relaxed within its symmetry and searched for lower magnetic states in small cells. Those phases were picked from lists of known and predicted crystals by earlier calculations and learned potentials' estimates, so one may have been missed. Unmeasured cells that seem to be only the host with a little of the guest weren't counted.", "No charge more positive than +4 was calculated, though it may reach one, so a level may be missing, and the formation energy too high.", "At a charge of +4 it has moved so far that it is really an interstitial beside a vacancy.", "Only the nearest neighbours are listed, so longer bonds may be left out."], "on HSE06": ["Our DFT code then relaxed the perfect cell and ten of the defect's structures in HSE06, on the same lattice. The perfect cell's atoms hardly moved. The valence-band top and the gap of 2.64 eV are HSE06's by our DFT code for the crystal's own cell, whose atoms were relaxed likewise, but on a k-mesh and with its symmetry kept. That hardly changed the gap.", "At each structure's end our DFT code searched for a lower electronic state, with the net spin free. The atoms were held in that search, so it can miss a state that is lower only once they have moved. For the states that count it found none more than 0.03 eV lower.", "Last, this hybrid relaxed the defect straight from each supplied structure. At +4 that gave no clearly lower state that is counted.", "With r²SCAN, VASP also relaxed the states that are stable or nearly so in a larger supercell, of 96 atoms whose images lie 14.1 Å apart, and corrected them likewise. That changed their energies by −0.36 eV at +4, +0.43 eV at +3, +0.06 eV at +2, +0.02 eV at +1, −0.03 eV at 0, +0.01 eV at −1 and +0.03 eV at −2. HSE06 wasn't run in that cell, and its energies at those charges are given the same changes. A still larger cell might move a level by up to as much again, either way. Any other charge takes the change of the nearest one that was repeated.", "As the Fermi level rises through the gap, the defect's charge goes from +4 to +1, then 0, then −1, then −2. (+4/+1) lies 0.85 eV above the valence-band top and 1.79 eV below the conduction-band bottom. It takes more than one electron at once (negative U), and there the charge +3 lies 0.35 eV higher and +2 lies 0.09 eV higher. (+1/0) lies 0.87 eV above the valence-band top and 1.77 eV below the conduction-band bottom. (0/−1) lies 1.54 eV above the valence-band top and 1.09 eV below the conduction-band bottom. (−1/−2) lies 2.61 eV above the valence-band top and 0.03 eV below the conduction-band bottom.", "The defect's own relaxation in HSE06 gained 0.02 eV at +4, 0.02 eV at +3, 0.02 eV at +2, 0.02 eV at +1, 0.01 eV at 0, 0.01 eV at −1 and 0.01 eV at −2.", "The following capture's numbers are only for information, and aren't settled, since one of its two states isn't counted as stable. At a charge of +4 the defect can capture an electron from the conduction-band bottom, which frees 1.44 eV. The atoms then move, by 11.2 amu^½ Å in mass-weighted distance, and give 0.89 eV to phonons, so the emission peaks at 0.56 eV. Of that relaxation, 0.12 eV is the correction for the cell's size, mostly for the ions' polarisation beyond it. The motion and its forces are only those within the cell. By the forces that set off that motion, the phonons' mean energy is 14 meV, and so the Huang–Rhys factor is 64. That makes the band 0.26 eV wide at half its height in the cold, and 0.51 eV at 300 K. The two states' parabolas cross 0.09 eV up, which is the classical barrier to capture without light. Any error in HSE06's gap passes into these energies. This capture is at the level (+4/+3), 1.20 eV above the valence-band top and 1.44 eV below the conduction-band bottom. That isn't among the levels above, since the state at a charge of +3 misses being stable by 0.35 eV where it comes nearest.", "That near the conduction-band bottom, and at so high a charge, (−1/−2) may not lie in the gap at all, given the error of the correction for the cell's size.", "HSE06 often makes so wide a gap too narrow, by a few tenths of an eV or, in the widest, by over 2 eV, so levels may lie further from one edge or both than is given, and one just inside the true gap may be missed.", "No charge more positive than +4 was calculated, though it may reach one, so a level may be missing, and the formation energy too high.", "At a charge of +4 it has moved so far that it is really an interstitial beside a vacancy.", "Only the nearest neighbours are listed, so longer bonds may be left out."], "on DD-RSH-CAM": ["Our DFT code then relaxed the perfect cell and nine of the defect's structures in DD-RSH-CAM, on the same lattice. The perfect cell's atoms moved by up to 0.02 Å, which gained 0.03 eV, and the defect's structures were given the same moves beforehand. The valence-band top and the gap of 3.37 eV are DD-RSH-CAM's by our DFT code for the crystal's own cell, whose atoms were relaxed likewise, but on a k-mesh and with its symmetry kept. That widened the gap by 0.01 eV. DD-RSH-CAM's share of exact exchange falls from 100% at short range to 17% at long range, which is the inverse of the crystal's electronic permittivity, and is half way between at 0.4 Å.", "At each structure's end our DFT code searched for a lower electronic state, with the net spin free. The atoms were held in that search, so it can miss a state that is lower only once they have moved. For the states that count it found none more than 0.03 eV lower.", "This hybrid was run on no supplied structure.", "With r²SCAN, VASP also relaxed the states that are stable or nearly so in a larger supercell, of 96 atoms whose images lie 14.1 Å apart, and corrected them likewise. That changed their energies by −0.36 eV at +4, +0.43 eV at +3, +0.06 eV at +2, +0.02 eV at +1, −0.03 eV at 0, +0.01 eV at −1 and +0.03 eV at −2. DD-RSH-CAM wasn't run in that cell, and its energies at those charges are given the same changes. A still larger cell might move a level by up to as much again, either way. Any other charge takes the change of the nearest one that was repeated.", "Its levels in DD-RSH-CAM aren't settled, since not every run finished soundly.", "That puts (+4/+1) 1.91 eV, (+1/0) 1.88 eV, (0/−1) 1.15 eV and (−1/−2) 0.06 eV below HSE06's conduction-band bottom.", "These further numbers aren't settled. A state at a charge of +4 isn't counted, since in the hybrid even the atoms far from the defect moved a long way. If it is counted, then by DD-RSH-CAM's own states, at +4, +3, +2, +1, 0, −1 and −2, (+4/0) lies 1.50 eV above the valence-band top, (0/−1) lies 1.37 eV below the conduction-band bottom and (−1/−2) lies 0.35 eV below the conduction-band bottom."]}, "run_times": ["HSE06 single point, with a search for lower states, in our DFT code, 2 runs (48 atoms): 113 to 214 s each on 8 vCPUs (AMD EPYC).", "HSE06 relaxation, with a search for lower states, in our DFT code, 11 runs (48 atoms): 54 to 976 s each on 8 vCPUs (AMD EPYC, Intel Xeon).", "HSE06 band edges of the host in our DFT code (8 atoms): 8 s on 16 vCPUs (AMD EPYC).", "HSE06 relaxation of the host's own cell in our DFT code (8 atoms): 14 s on 8 vCPUs (AMD EPYC).", "HSE06 band edges of the host in our DFT code (8 atoms): 13 s on 8 vCPUs (AMD EPYC).", "DD-RSH-CAM single point, with a search for lower states, in our DFT code (48 atoms): 151 s on 8 vCPUs (AMD EPYC).", "DD-RSH-CAM relaxation, with a search for lower states, in our DFT code, 10 runs (48 atoms): 108 to 1,190 s each on 8 vCPUs (AMD EPYC, Intel Xeon).", "DD-RSH-CAM band edges of the host in our DFT code (8 atoms): 13 s on 16 vCPUs (AMD EPYC).", "DD-RSH-CAM relaxation of the host's own cell in our DFT code (8 atoms): 32 s on 8 vCPUs (Intel Xeon).", "DD-RSH-CAM band edges of the host in our DFT code (8 atoms): 18 s on 8 vCPUs (Intel Xeon).", "HSE06 single point of a reference in our DFT code, 2 runs (2 to 3 atoms): 16 to 17 s each on 8 vCPUs (AMD EPYC).", "r²SCAN single point, with a search for lower states, in our DFT code, 6 runs (48 atoms): 40 to 568 s each on 8 vCPUs (AMD EPYC, Intel Xeon).", "r²SCAN single point of a reference in our DFT code, 2 runs (2 to 3 atoms): 3 s each on 8 vCPUs (AMD EPYC).", "G₀W₀ of the host in our DFT code (8 atoms): 21 s on 16 vCPUs (Intel Xeon).", "G₀W₀ of a doped supercell in our DFT code, 3 runs (48 atoms): 97 to 257 s each on 16 vCPUs (Intel Xeon)."]}